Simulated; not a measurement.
{"formula": "Ca2Pd4Ga3Al", "space_group": "P-4m2", "property": "Bader charges", "method": {"name": "r²SCAN, with Bader's analysis of the density", "program": "our DFT code", "known_error": "In our tests on over 100 crystals, our DFT code's and VASP's mean charges of an element differed by 0.01 e in the median, and by about 0.3 e at most, in perchlorates, where our DFT code's match a calculation with all the electrons."}, "notes": ["Sites are numbered by element in the order of the structure's list, and are given only where an element's atoms differ by 0.05 e or more.", "A Bader charge is not an oxidation state: in a salt it's usually smaller, and in an alloy it also counts how the atoms share the space.", "Our own script averages the atoms' charges, and gives any maximum of the density on a bond between two like atoms of a non-metal or metalloid to those atoms.", "Electrons between the atoms, as in an electride, count as an atom's unless the density has a maximum there."], "structure": {"cell": {"a": 4.137, "c": 10.881}, "sites": [["Ca", "2g", 0, 0.5, 0.2508], ["Pd", "1a", 0, 0, 0], ["Pd", "1b", 0.5, 0.5, 0], ["Pd", "2g", 0, 0.5, 0.6365], ["Ga", "1c", 0.5, 0.5, 0.5], ["Ga", "2g", 0, 0.5, 0.8683], ["Al", "1d", 0, 0, 0.5]], "relaxed_in": "r²SCAN", "starting_structure": "a calculated one from the Alexandria database"}, "values": {"mean_charges_e": {"Ca": 1.43, "Pd": -1.2, "Ga": 0.14, "Al": 1.53}, "charges_of_unlike_sites_e": {"Pd1": -0.68, "Pd2": -0.68, "Pd3": -1.72}, "mean_basin_volumes_Å3": {"Ca": 13.9, "Pd": 24.3, "Ga": 17.1, "Al": 9.8}}, "ground_state": {"method": "r²SCAN", "program": "our DFT code", "energy_above_hull_meV_per_atom": 25, "magnetic_order": "none"}, "run_times": {"this_property": ["Our DFT code, r²SCAN single point with Bader charges (10 atoms, 486 k-points): 41 s on 4 vCPUs (AMD EPYC)."]}}